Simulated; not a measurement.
{"conductor": "Rh (fcc)", "boundary": "Σ5 (210)[001] symmetric tilt boundary", "disorientation_deg": 36.9, "guest": "W", "series": ["The resistance that guests add to the Σ5 (210)[001] symmetric tilt boundary of Rh (fcc)", "The resistance that W adds to conductors' grain boundaries"], "method": "Landauer transmission at zero bias between two semi-infinite perfect crystals, from plane-wave PAW DFT in our DFT code, in r²SCAN, PBEsol and LAK (the meta-GGA of Lebeda, Aschebrock and Kümmel), all on one structure. The junction's potential comes from a slab of 59 atoms, with about 15 Å or more of each crystal, k-points that span 38 Å or more, a Gaussian smearing of 0.1 eV and no search for lower electronic states. Each crystal's potential comes from a bulk run of its own. The plane waves fade out smoothly around 450 eV in r²SCAN, 360 eV in PBEsol and 570 eV in LAK. The conductance per area, G, is averaged over the electrons' energies at 300 K, with the atoms at rest, and is summed over 799 inequivalent k-points in r²SCAN, which the program refined. With G₁ and G₂ the perfect crystals' ballistic conductances, the specific resistance is 1/G − (1/G₁ + 1/G₂)/2, a formula that takes the arriving electrons' directions to be randomised. 1 fΩ m² is 10⁻¹⁵ Ω m². Those sizes and methods are of the cell with 6.19 guests per nm². The clean boundary has the same cutoffs, in its own repeat.", "structure_found_by": "The clean boundary is flat, ordered and at 0 K. 1,798 trials on interatomic potentials, ranked by the learned potential PET-MAD, proposed its forms. r²SCAN relaxed the best in a periodic bicrystal, whose boundaries are about 13 Å apart, and this is the lowest that ended soundly, or the simplest that ties with it. It was then set between two perfect crystals at r²SCAN's lattice, which were held at the offset of that bicrystal's grains, and r²SCAN relaxed the 20 Å between them again, in a slab with about 7 Å or more of each. At 1.24 guests per nm², a learned potential proposed the guest's sites, r²SCAN relaxed 8 of them, and the lowest sound one was taken. Each denser cell starts from that site in a smaller repeat, with no new search, so it needn't be the lowest form at its coverage, and whether it would form wasn't calculated. Every cell was relaxed as a bicrystal with guests at one of its two boundaries, whose grains could part and slide, and then between perfect crystals as the clean one was. The guests are an ordered array, and not a random one. The dilute guest had no moment over 0.1 μB, so no cell has spin.", "tests": "On 15 ordered grain boundaries in 11 conductors, 25 Å of each crystal in the slab changed the resistance by at most 0.5%. Relaxing a region about 10 Å thicker around each of those boundaries changed its resistance by at most 2%. As a second code, SIESTA with TBtrans repeated 200 of our smaller ordered boundaries in PBEsol, on the same structures and by the same formula. Of those, 95 had a guest, and 183 were drawn at random. It gave no result on 2 more. Our DFT code's whole resistance differed from SIESTA's by a median 1.3%, and by at most 20%. In seven null tests, in which the guest was the host's own atom in a shaken supercell, the resistance came within 1.5% of the clean boundary's, and our margin for a real change is twice that. Without the refined run, what the guests add in the main method moved by a median 0.2% of the clean boundary's resistance, and by at most 3%, in 51 cells of 19 cases. A null test at copper's coherent twin was then 3.6% off, so without that run the margin is 7% at a boundary that reflects under a tenth.", "lab_check": "We found no usable measurement of what a known amount of an impurity adds to a boundary's resistance. On elemental metals' clean boundaries this method missed its lab check, as in earlier studies, since real polycrystals resisted up to several times as much.", "the_dilute_site": {"about": "In r²SCAN, PBEsol and RPBE, on r²SCAN's structures, scaled to each method's lattice, at a fixed length and at 0 K. A negative energy favours the boundary over the guest's lowest site in the bulk. In 20 tests, twice the area moved such an energy by about 0.04 eV on average (3 to 6% of the mean size), and by 0.2 eV at most. The lab check above isn't of these energies.", "sort": "in place of Rh", "distance_from_the_boundary's_plane_A": 2.62, "segregation_energy_eV": {"r²SCAN": -0.07, "PBEsol": -0.08, "RPBE": -0.06}}, "by_coverage": [{"guests_per_nm2": 1.24, "guests'_spacing_along_their_rows_and_between_those_A": [8.5, 9.5], "doubts": ["Some of these results are doubtful; see the notes after them."], "results": {"r²SCAN": {"specific_resistance_fOhm_m2": 0.362, "conductance_per_fOhm_m2": 1.272, "perfect_crystal's_ballistic_conductance_per_fOhm_m2": 2.36, "percent_of_channels_reflected": 46.0, "program's_estimate_of_the_k_sum's_error_in_the_conductance_percent": 0.8}, "PBEsol": {"specific_resistance_fOhm_m2": 0.369, "conductance_per_fOhm_m2": 1.256, "perfect_crystal's_ballistic_conductance_per_fOhm_m2": 2.34, "percent_of_channels_reflected": 46.4, "program's_estimate_of_the_k_sum's_error_in_the_conductance_percent": 0.7}, "LAK": {"specific_resistance_fOhm_m2": 0.355, "conductance_per_fOhm_m2": 1.287, "perfect_crystal's_ballistic_conductance_per_fOhm_m2": 2.37, "percent_of_channels_reflected": 45.8, "program's_estimate_of_the_k_sum's_error_in_the_conductance_percent": 0.7}}, "clean_boundary's_specific_resistance_fOhm_m2": {"r²SCAN": 0.309, "PBEsol": 0.317, "LAK": 0.302}, "added_resistance_fOhm_m2": {"r²SCAN": 0.053, "PBEsol": 0.052, "LAK": 0.054}, "added_as_percent_of_the_clean": {"r²SCAN": 17, "PBEsol": 16, "LAK": 18}, "agreement": "All 3 methods with a value have it raise the resistance, by 16% to 18%.", "in_r²SCAN": {"guest's_neighbours_within_1.25_times_its_shortest_bonds_A": {"Rh": [2.57, 2.57, 2.65, 2.65, 2.66, 2.69, 2.71, 2.71, 2.71, 2.71, 2.73, 2.78]}, "widening_over_the_clean_boundary_A": 0.01, "grains'_slide_from_the_start_A": 0.01, "largest_change_in_a_distance_under_3.5_A_from_the_start_A": 0.01, "guest's_Bader_charge_e": 1.18}, "notes_on_the_results": {"doubts": ["In r²SCAN and PBEsol and LAK this cell or the clean one lacks the second, refined self-consistent run, so their difference is less sure.", "In the transmission's longer slab r²SCAN leaves a force of 0.11 eV/Å on a relaxed atom."]}}, {"guests_per_nm2": 3.1, "guests'_spacing_along_their_rows_and_between_those_A": [4.7, 6.9], "doubts": ["Some of these results are doubtful; see the notes after them."], "results": {"r²SCAN": {"specific_resistance_fOhm_m2": 0.465, "conductance_per_fOhm_m2": 1.124, "perfect_crystal's_ballistic_conductance_per_fOhm_m2": 2.36, "percent_of_channels_reflected": 52.3, "program's_estimate_of_the_k_sum's_error_in_the_conductance_percent": 0.8}, "PBEsol": {"specific_resistance_fOhm_m2": 0.471, "conductance_per_fOhm_m2": 1.114, "perfect_crystal's_ballistic_conductance_per_fOhm_m2": 2.34, "percent_of_channels_reflected": 52.4, "program's_estimate_of_the_k_sum's_error_in_the_conductance_percent": 0.8}, "LAK": {"specific_resistance_fOhm_m2": 0.459, "conductance_per_fOhm_m2": 1.135, "perfect_crystal's_ballistic_conductance_per_fOhm_m2": 2.37, "percent_of_channels_reflected": 52.1, "program's_estimate_of_the_k_sum's_error_in_the_conductance_percent": 0.8}}, "clean_boundary's_specific_resistance_fOhm_m2": {"r²SCAN": 0.309, "PBEsol": 0.317, "LAK": 0.302}, "added_resistance_fOhm_m2": {"r²SCAN": 0.156, "PBEsol": 0.153, "LAK": 0.157}, "added_as_percent_of_the_clean": {"r²SCAN": 50, "PBEsol": 48, "LAK": 52}, "agreement": "All 3 methods with a value have it raise the resistance, by 48% to 52%.", "in_r²SCAN": {"guest's_neighbours_within_1.25_times_its_shortest_bonds_A": {"Rh": [2.56, 2.57, 2.64, 2.67, 2.67, 2.7, 2.71, 2.71, 2.72, 2.73, 2.74, 2.78]}, "widening_over_the_clean_boundary_A": 0.03, "grains'_slide_from_the_start_A": 0.03, "largest_change_in_a_distance_under_3.5_A_from_the_start_A": 0.07, "guest's_Bader_charge_e": 1.16}, "notes_on_the_results": {"doubts": ["In r²SCAN and PBEsol and LAK this cell or the clean one lacks the second, refined self-consistent run, so their difference is less sure.", "In the transmission's longer slab r²SCAN leaves a force of 0.12 eV/Å on a relaxed atom."]}}, {"guests_per_nm2": 6.19, "guests'_spacing_along_their_rows_and_between_those_A": [3.8, 4.3], "doubts": ["Some of these results are doubtful; see the notes after them."], "results": {"r²SCAN": {"specific_resistance_fOhm_m2": 0.777, "conductance_per_fOhm_m2": 0.8323, "perfect_crystal's_ballistic_conductance_per_fOhm_m2": 2.36, "percent_of_channels_reflected": 64.7, "program's_estimate_of_the_k_sum's_error_in_the_conductance_percent": 0.9}, "PBEsol": {"specific_resistance_fOhm_m2": 0.765, "conductance_per_fOhm_m2": 0.8389, "perfect_crystal's_ballistic_conductance_per_fOhm_m2": 2.34, "percent_of_channels_reflected": 64.2, "program's_estimate_of_the_k_sum's_error_in_the_conductance_percent": 0.8}, "LAK": {"specific_resistance_fOhm_m2": 0.804, "conductance_per_fOhm_m2": 0.8161, "perfect_crystal's_ballistic_conductance_per_fOhm_m2": 2.37, "percent_of_channels_reflected": 65.6, "program's_estimate_of_the_k_sum's_error_in_the_conductance_percent": 0.8}}, "clean_boundary's_specific_resistance_fOhm_m2": {"r²SCAN": 0.309, "PBEsol": 0.317, "LAK": 0.302}, "added_resistance_fOhm_m2": {"r²SCAN": 0.468, "PBEsol": 0.447, "LAK": 0.502}, "added_as_percent_of_the_clean": {"r²SCAN": 152, "PBEsol": 141, "LAK": 167}, "agreement": "All 3 methods with a value have it raise the resistance, by 141% to 167%.", "in_r²SCAN": {"guest's_neighbours_within_1.25_times_its_shortest_bonds_A": {"Rh": [2.57, 2.57, 2.65, 2.65, 2.69, 2.71, 2.71, 2.72, 2.73, 2.73, 2.73, 2.78]}, "widening_over_the_clean_boundary_A": 0.05, "grains'_slide_from_the_start_A": 0.1, "largest_change_in_a_distance_under_3.5_A_from_the_start_A": 0.08, "guest's_Bader_charge_e": 1.15}, "notes_on_the_results": {"doubts": ["In r²SCAN and PBEsol and LAK this cell or the clean one lacks the second, refined self-consistent run, so their difference is less sure.", "In the transmission's longer slab r²SCAN leaves a force of 0.12 eV/Å on a relaxed atom."]}}], "the_boundary": {"about": "In r²SCAN, for the clean boundary in the periodic bicrystal. A bond joins atoms within 3.24 Å. An atom is disturbed if its neighbours lie, as a root mean square, over a tenth of the shortest bond from their places in either grain.", "lattice_constants_A": [3.801, 3.801, 3.801], "energy_J_m2": 1.457, "excess_volume_A3_per_A2": 0.38, "repeat's_area_A2": 16.1, "the_boundary's_plane_is": "no mirror or glide plane", "disturbed_atoms_per_nm2": 31.0, "net_bonds_missing_per_nm2": 18.6, "shortest_distances_A": {"bicrystal": {"Rh–Rh": 2.37}, "bulk": {"Rh–Rh": 2.69}}}, "structure_at_6.19_guests_per_nm2": {"guest's_place_among_the_atoms_between_counted_from_0": 14, "repeat_in_the_plane_A": [[3.8006, 0.0, 0.0], [-1.9003, 4.2492, 0.0]], "lower_crystal": {"fills_the_heights_below_A": 3.119, "vectors_A": [[-3.8006, 0.0, 0.0], [-1.9003, -4.2492, 0.0], [-1.9003, -1.6997, 0.8498]], "atoms_A": [["Rh", 0.949, 3.462, 6.944]]}, "atoms_between_A": [["Rh", 0.949, 1.767, 3.545], ["Rh", 2.849, 0.061, 4.391], ["Rh", -0.952, 2.603, 5.241], ["Rh", 0.949, 0.905, 6.101], ["Rh", 0.949, 3.457, 6.914], ["Rh", 2.849, 1.751, 7.794], ["Rh", 0.948, 0.053, 8.66], ["Rh", 0.948, 2.62, 9.449], ["Rh", 2.849, 0.88, 10.356], ["Rh", -0.952, 3.426, 11.252], ["Rh", 0.948, 1.717, 11.883], ["Rh", 0.948, 4.189, 13.12], ["Rh", 0.948, 1.574, 14.274], ["Rh", -0.953, 3.333, 14.963], ["W", 2.848, 0.729, 15.786], ["Rh", 0.948, 2.454, 16.713], ["Rh", -0.953, 4.159, 17.532], ["Rh", 2.848, 1.575, 18.371], ["Rh", 0.948, 3.265, 19.3], ["Rh", 0.948, 0.734, 20.096], ["Rh", -0.953, 2.443, 20.971], ["Rh", 0.947, 4.145, 21.814], ["Rh", 0.947, 1.603, 22.663]], "upper_crystal": {"fills_the_heights_above_A": 23.088, "vectors_A": [[3.8006, 0.0, 0.0], [1.9003, 4.2492, 0.0], [1.9003, 1.6997, 0.8498]], "atoms_A": [["Rh", 0.947, 0.745, 20.113]]}}, "run_times": ["r²SCAN relaxation between two leads, in our DFT code, 2 runs (39 atoms): 35 to 92 s each on 16 vCPUs (AMD EPYC).", "r²SCAN relaxation of a bicrystal and its third vector, in our DFT code (150 atoms): 292 s on 32 vCPUs (Intel Xeon).", "r²SCAN relaxation of a bicrystal and its third vector, in our DFT code (150 atoms): 17 s on one H200.", "r²SCAN relaxation between two leads, in our DFT code (195 atoms): 28 s on one H100.", "r²SCAN transmission in our DFT code, 2 runs (118 to 295 atoms): 92 to 459 s each on one H100.", "PBEsol transmission in our DFT code, 2 runs (118 to 295 atoms): 76 to 413 s each on one H100.", "LAK transmission in our DFT code, 2 runs (118 to 295 atoms): 104 to 625 s each on one H100.", "r²SCAN transmission in our DFT code, 2 runs (59 atoms): 372 to 1,400 s each on 16 vCPUs (AMD EPYC, Intel Xeon).", "PBEsol transmission in our DFT code, 2 runs (59 atoms): 280 to 969 s each on 16 vCPUs (AMD EPYC, Intel Xeon).", "LAK transmission in our DFT code, 2 runs (59 atoms): 400 to 717 s each on 16 vCPUs (AMD EPYC).", "r²SCAN relaxation of a bicrystal and its third vector, in our DFT code, 4 runs (30 to 60 atoms): 33 to 130 s each on 16 vCPUs (AMD EPYC, Intel Xeon).", "r²SCAN relaxation between two leads, in our DFT code (78 atoms): 124 s on 32 vCPUs (Intel Xeon)."]}